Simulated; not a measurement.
{"series": "Loss of OMe from Zr(OMe)ₙ(NMe2)₄₋ₙ as a radical, in the gas", "what_changes": "the number of OMe ligands, n", "about": "These values are gathered from the members' own records, and the series may have further members that aren't given here. A pair of members is compared in the methods that have both. The methods disagree on it if two put it in opposite orders, each by more than any stated margin, and it's otherwise too close to tell if one is within that margin. Signs are counted likewise. A percentage is null where the mean size is within the margin. Agreement between methods doesn't show that they're right.", "quantities": [{"quantity": "the reaction's enthalpy at 298 K, in kJ/mol", "methods_and_checks": ["Single points, in Gaussian bases, on PBE0-D3(BJ) structures, with shared vibrational and spin–orbit terms. CCSD(T) is in a triple-zeta basis, with MP2's correction to quadruple zeta. A member may never have been made. The check that follows covers only the members that are marked as within it. On 30 measured transition metals' bond enthalpies (nearly all to F, Cl or methyl, and none of them to Zr or Hf), ωB97M-V is off by a mean of 18 kJ/mol (4.8%), and passes the marks that were set beforehand."], "members": [{"member": "Zr(NMe2)3(OMe)", "ωB97M-V": 479.6, "PBE0-D3(BJ)": 456.9, "r²SCAN-D4": 453.1, "ωB97M(2)": 482.6, "CCSD(T)": 483.9}, {"member": "Zr(NMe2)(OMe)3", "ωB97M-V": 464.0, "PBE0-D3(BJ)": 445.2, "r²SCAN-D4": 440.4, "ωB97M(2)": 466.6, "CCSD(T)": 470.1}, {"member": "Zr(OMe)4", "ωB97M-V": 464.6, "PBE0-D3(BJ)": 447.0, "r²SCAN-D4": 442.7, "ωB97M(2)": 467.3, "CCSD(T)": 472.2}], "agreement": {"margin": 4.0, "all methods": {"on_each_member's_sign": {"agree": 3, "disagree": 0}, "on_each_pair's_order": {"agree": 2, "disagree": 0, "too_close_to_tell": 1}}, "PBE0-D3(BJ) against ωB97M-V": {"on_each_member's_sign": {"agree": 3, "disagree": 0}, "on_each_pair's_order": {"agree": 2, "disagree": 0, "too_close_to_tell": 1}, "mean_difference": -19.7, "mean_absolute_difference_as_percent_of_the_mean_size": 4.2, "mean_absolute_difference_in_changes_between_members_as_percent_of_their_mean_size": 32.7}, "r²SCAN-D4 against ωB97M-V": {"on_each_member's_sign": {"agree": 3, "disagree": 0}, "on_each_pair's_order": {"agree": 2, "disagree": 0, "too_close_to_tell": 1}, "mean_difference": -24.0, "mean_absolute_difference_as_percent_of_the_mean_size": 5.1, "mean_absolute_difference_in_changes_between_members_as_percent_of_their_mean_size": 29.5}, "ωB97M(2) against ωB97M-V": {"on_each_member's_sign": {"agree": 3, "disagree": 0}, "on_each_pair's_order": {"agree": 2, "disagree": 0, "too_close_to_tell": 1}, "mean_difference": 2.77, "mean_absolute_difference_as_percent_of_the_mean_size": 0.6, "mean_absolute_difference_in_changes_between_members_as_percent_of_their_mean_size": 2.6}, "CCSD(T) against ωB97M-V": {"on_each_member's_sign": {"agree": 3, "disagree": 0}, "on_each_pair's_order": {"agree": 2, "disagree": 0, "too_close_to_tell": 1}, "mean_difference": 6.0, "mean_absolute_difference_as_percent_of_the_mean_size": 1.3, "mean_absolute_difference_in_changes_between_members_as_percent_of_their_mean_size": 21.2}}}, {"quantity": "the length of the bond that breaks, in Å", "methods_and_checks": ["Relaxed in PBE0-D3(BJ), in the DFT code. On 33 measured gas-phase bond lengths, PBE0-D3(BJ) is off by a mean of 0.009 Å (0.5%), and passes the marks that were set beforehand."], "members": [{"member": "Zr(NMe2)3(OMe)", "PBE0-D3(BJ)": 1.944}, {"member": "Zr(NMe2)(OMe)3", "PBE0-D3(BJ)": 1.933}, {"member": "Zr(OMe)4", "PBE0-D3(BJ)": 1.926}]}]}